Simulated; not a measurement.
{"formula": "LaTmO3", "space_group": "Pnma", "property": "elastic stiffness", "method": {"name": "r²SCAN, from the stresses under strains of about 1% with the atoms relaxed, at 0 K", "program": "our DFT code", "known_error": "In our tests of r²SCAN on semiconductors and insulators without moments, the bulk modulus was typically 6% from the measured one (167 crystals), and the shear modulus 4%, mostly too high (57)."}, "notes": ["The constants are the independent ones, in Voigt's notation, with x along a and y in the plane of a and b.", "The first three moduli are a polycrystal's, as Hill's means of Reuss's and Voigt's bounds, and they give the sound speeds and the Debye temperature. The hydrostatic bulk modulus is a single crystal's, in the limit of zero pressure. The minimum conductivity is Cahill's estimate of what vibrations alone would carry in the same solid fully disordered, at high temperature, and isn't the crystal's.", "An elastically stable crystal can still have unstable vibrations.", "With 4f held in the core, any softening from those electrons' order or their response to a strain is left out. In our tests on 19 such crystals of trivalent lanthanides, eight of them elements, the bulk modulus was typically 4% from the measured one.", "The remaining notes are on the crystal's structure and ground state.", "Tm is calculated as trivalent, with its 4f electrons held in the core, so their moment and levels are left out. Its PAW file is pslibrary's, regenerated with an added f projector that was set by agreement with VASP.", "Tm's empty 4f level may really lie below the conduction band, and narrow the gap.", "The gap in r²SCAN is usually too narrow, unless a real 4f level lies inside it."], "caution": "The crystal's structure or ground state is in some doubt; see the notes after the results.", "values": {"bulk_modulus_GPa": 156, "shear_modulus_GPa": 74.0, "young_modulus_GPa": 192, "poisson_ratio": 0.3, "elastically_stable": true, "elastic_constants_GPa": {"C11": 270, "C12": 104, "C13": 119, "C22": 222, "C23": 106, "C33": 262, "C44": 73.1, "C55": 74.9, "C66": 81.8}, "density_g_per_cm3": 8.03, "hydrostatic_bulk_modulus_GPa": 155, "bulk_modulus_bounds_GPa": [155, 157], "shear_modulus_bounds_GPa": [73.8, 74.3], "universal_anisotropy_index": 0.04, "bulk_over_shear_modulus": 2.11, "young_moduli_along_x_y_z_GPa": [198, 165, 189], "linear_compressibilities_along_x_y_z_per_TPa": [1.82, 2.75, 1.88], "longitudinal_sound_speed_km_per_s": 5.63, "transverse_sound_speed_km_per_s": 3.04, "mean_sound_speed_km_per_s": 3.39, "debye_temperature_K": 412, "minimum_lattice_thermal_conductivity_W_per_m_K": 1.1}, "structure": {"cell": {"a": 6.017, "b": 8.394, "c": 5.828}, "sites": [["La", "4c", 0.0487, 0.25, 0.4854], ["Tm", "4a", 0, 0, 0], ["O", "4c", 0.4485, 0.25, 0.6212], ["O", "8d", 0.196, 0.5645, 0.6944]], "relaxed_in": "r²SCAN", "starting_structure": "a calculated one from the Materials Project"}, "ground_state": {"method": "r²SCAN", "program": "our DFT code", "energy_above_hull_meV_per_atom": 0, "magnetic_order_without_4f_moments": "none"}, "notes_on_the_results": {"notes": ["The remaining notes are on the crystal's structure and ground state.", "Learned potentials relaxed some other structures of this formula and put them higher, and DFT didn't calculate them, so one may still be lower."]}, "run_times": {"this_property": ["Our DFT code, r²SCAN relaxation in a fixed cell for the elastic constants, 7 runs (20 atoms, 72 k-points): from 8 s (1 step) to 27 s (4 steps) on 16 vCPUs (AMD EPYC), summing to 2.2 min."]}}